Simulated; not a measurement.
{"formula": "MoH5C9O3F3", "space_group": "P1", "property": "refractive index and optical absorption", "method": {"name": "r²SCAN+rVV10 by independent particles, moved to HSE06's gap, without excitons, local fields, phonons or spin–orbit coupling", "program": "dft", "known_error": "In our tests on three crystals of molecules or rare-gas atoms the refractive index was 6 to 9% too high, partly because their relaxed cells are denser than the measured ones."}, "notes": ["The onsets rest on HSE06's gap, which is too narrow in such crystals, and leave out excitons, which lower a real edge and so take back much of that error, or reverse it. In our two tests, that gap lay 0.3 and 0.4 eV above the measured edge of absorption.", "Coordinates of k are in the reciprocal axes of the conventional cell.", "The remaining notes are on the crystal's structure and ground state.", "In a crystal of molecules, the gap in r²SCAN+rVV10 was typically 35 to 45% narrower than by G₀W₀ in our tests."], "structure": {"cell": {"a": 6.315, "b": 6.417, "c": 6.715, "alpha": 107.56, "beta": 97.57, "gamma": 106.9}, "sites": [["Mo", "1a", 0.0034, 0.0071, 0.0001], ["H", "1a", 0.1119, 0.399, 0.8274], ["H", "1a", 0.192, 0.7201, 0.6596], ["H", "1a", 0.4182, 0.1841, 0.8389], ["H", "1a", 0.6951, 0.0669, 0.6414], ["H", "1a", 0.7459, 0.6505, 0.5437], ["C", "1a", 0.0737, 0.213, 0.7702], ["C", "1a", 0.1166, 0.8539, 0.6823], ["C", "1a", 0.1522, 0.8496, 0.1566], ["C", "1a", 0.2176, 0.2667, 0.26], ["C", "1a", 0.2364, 0.0985, 0.7761], ["C", "1a", 0.7157, 0.6894, 0.9744], ["C", "1a", 0.8032, 0.1339, 0.1675], ["C", "1a", 0.8542, 0.0381, 0.6732], ["C", "1a", 0.8815, 0.8175, 0.6192], ["O", "1a", 0.245, 0.7585, 0.2412], ["O", "1a", 0.3355, 0.4108, 0.4162], ["O", "1a", 0.6895, 0.2121, 0.2639], ["F", "1a", 0.5092, 0.6799, 0.8705], ["F", "1a", 0.679, 0.6567, 0.1591], ["F", "1a", 0.7394, 0.4851, 0.8537]], "relaxed_in": "r²SCAN+rVV10", "starting_structure": "a measured one from the Crystallography Open Database"}, "values": {"refractive_index_at_long_wavelengths": 1.85, "electronic_permittivity": 3.42, "refractive_index_at_589_nm": 1.91, "refractive_index_at_589_nm_by_polarisation": {"at 49° from b": 1.8, "at 32° from c": 1.92, "at 33° from a": 1.99}, "birefringence_at_long_wavelengths": 0.158, "birefringence_at_589_nm": 0.193, "abbe_number": 19, "onset_of_direct_absorption_at_1_per_μm_eV": 4.13, "onset_above_band_gap_eV": 0.0, "onset_of_direct_absorption_at_10_per_μm_eV": 4.18, "direct_absorption_at_589_nm_per_μm": 0, "efficiency_of_an_ideal_solar_cell_0.5_μm_thick_by_direct_absorption_percent": 0.0}, "ground_state": {"method": "r²SCAN+rVV10", "program": "dft", "energy_above_hull_meV_per_atom": 400, "magnetic_order": "none"}, "notes_on_the_results": {"notes": ["Every transition is moved up by 0.84 eV, which makes the least direct gap 4.13 eV, as in HSE06. That is also its band gap.", "The transition across r²SCAN+rVV10's least direct gap, at the zone-boundary point k = (0, 0.5, 0), is weak: its Kane energy 2|p|²/m is 0.15 eV, as a mean over polarisations. The first transition at that point whose mean Kane energy is 1 eV or more lies 0.32 eV higher. But absorption is strong just above that gap, so the transition across the least direct gap doesn't describe the edge.", "Some polarisation reaches 1 per μm at 4.13 eV, and at 4.22 eV all of them do, a spread of 0.09 eV. The first polarisation lies at 57° from b and the last at 16° from c, 80° apart.", "Up to 11 eV, the mean ε₂, smoothed by 0.1 eV, has 6 peaks, of which the lowest in energy and the most prominent are 5.7 at 4.5 eV, 6.0 at 5.7 eV, 5.5 at 6.3 eV and 3.0 at 9.0 eV."]}, "run_times": {"this_property": ["HSE06 single point with band energies (21 atoms, 3×3×3 k-mesh, bands at 7 k-points): 11 s on 16 vCPUs (AMD EPYC).", "r²SCAN+rVV10 single point with independent-particle optics (21 atoms, 96 k-points, 48-point k-mesh for the optics, 108 bands, k·p interpolation between the k-points): 14 s on 16 vCPUs (AMD EPYC).", "r²SCAN+rVV10 single point with independent-particle optics (21 atoms, 96 k-points, 1 k-point for the optics, 37 empty bands): 16 s on 16 vCPUs (AMD EPYC).", "Together these used 11 vCPU-minutes."]}}